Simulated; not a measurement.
{"formula": "C10H14Cu2I2N4Se2", "space_group": "P2_1/c", "property": "point defect", "of": {"defect": "S on N's site", "site_is_one_of": [["N", "4e", 0.1905, 0.0152, 0.5072], ["N", "4e", 0.3733, 0.1358, 0.5443]]}, "method": {"name": "r²SCAN+rVV10 supercell at one k-point, searched from several starting structures in PBEsol, corrected for its size, and set against HSE06's band edges", "program": "VASP 6.6.1, with our DFT code for the band edges and the permittivity, and pydefect 0.10.1 for the correction"}, "notes": ["Charges from +1 to −3 were calculated, in a supercell of 136 atoms whose images lie 11.1 Å apart. There, at one mean-value k-point, away from Γ, VASP relaxed 24 defect structures with PBEsol, and then, with r²SCAN+rVV10, the best at each charge that the defect held. A relaxation stops, often at its first step in the second functional, once it is predicted to gain under 4 meV more in the first or 8 meV in the second, and that gain is counted. One that runs out of steps may have up to 50 meV left. The size correction (after Kumagai and Oba) uses a static permittivity of 4.5 to 5.1 by axis.", "Only the nearest neighbours are listed, so longer bonds may be left out.", "The remaining notes are on the crystal's structure and ground state.", "r²SCAN binds monovalent Cu in halides too weakly against divalent Cu and the metal, by 0.3 to 0.5 eV for each Cu atom in our tests against measurement. So it makes the real CuCl, CuBr and CuI unstable, and halides with less Cu too stable.", "r²SCAN+rVV10 puts Cu's and Ag's filled d levels too high, so such a compound's gap is typically 0.6 to 1.1 eV too narrow, and can close."], "caution": "Some of these results are doubtful; see the notes after them.", "values": {"stable_charges": null, "transition_levels": null, "formation_energy_with_fermi_level_at_valence_band_top_eV": null, "formation_energy_with_fermi_level_in_mid_gap_eV": null}, "structure": {"cell": {"a": 9.788, "b": 10.547, "c": 7.909, "beta": 102.94}, "sites": [["Cu", "4e", 0.0642, 0.1213, 0.0348], ["C", "4e", 0.0485, 0.5316, 0.9493], ["C", "4e", 0.2384, 0.1262, 0.4576], ["C", "4e", 0.295, 0.5443, 0.1259], ["C", "4e", 0.4098, 0.0313, 0.6495], ["C", "4e", 0.4634, 0.2432, 0.5334], ["N", "4e", 0.1905, 0.0152, 0.5072], ["N", "4e", 0.3733, 0.1358, 0.5443], ["H", "4e", 0.0135, 0.5117, 0.8108], ["H", "4e", 0.0518, 0.634, 0.9702], ["H", "4e", 0.2768, 0.634, 0.182], ["H", "4e", 0.4188, 0.171, 0.0765], ["H", "4e", 0.4331, 0.7234, 0.8864], ["H", "4e", 0.4719, 0.243, 0.8996], ["H", "4e", 0.5136, 0.0214, 0.7307], ["Se", "4e", 0.1381, 0.2454, 0.3057], ["I", "4e", 0.209, 0.591, 0.5619]], "relaxed_in": "r²SCAN+rVV10", "starting_structure": "a measured one from the Crystallography Open Database"}, "ground_state": {"method": "r²SCAN+rVV10", "program": "our DFT code", "energy_above_hull_meV_per_atom": 210, "magnetic_order": "none"}, "notes_on_the_results": {"notes": ["The band edges are HSE06's, by our DFT code, 3.5 eV apart. Aligned by the mean electrostatic potential, HSE06's valence-band top lies 0.61 eV below r²SCAN+rVV10's, and its conduction-band bottom 0.35 eV above r²SCAN+rVV10's, whose gap is 2.59 eV with the supercell's settings. These values leave out spin–orbit coupling, which narrows the ground state's gap by 0.08 eV. Unless it is said below, a deep level stays put while those edges move, so its depth changes by that edge's shift.", "The defect's levels aren't settled, since at a charge of +1, 0, −1 and −2 a run didn't finish or didn't settle, and at a charge of −3 the whole cell rearranged. Started from the same rearrangement, the perfect supercell gains nothing that matters in PBEsol, so the rearrangement is the defect's own, and reaches too far for this cell.", "The study goes on without counting those runs of the defect, so none of the numbers below is settled. As the Fermi level rises through the gap, the defect's charge goes from +1 to 0, then −1, then −3. (+1/0) lies 0.75 eV above the valence-band top and 2.80 eV below the conduction-band bottom. (0/−1) lies 1.62 eV above the valence-band top and 1.93 eV below the conduction-band bottom. (−1/−3) lies 3.06 eV above the valence-band top and 0.49 eV below the conduction-band bottom. It takes more than one electron at once, but there the charge −2 lies 0.05 eV higher, so near that a negative U isn't shown.", "At a charge of +1, it has 3 C at 1.73 to 1.79 Å, where N had 3 C at 1.35 to 1.45 Å, and lies 0.8 Å off the site. At a charge of 0, with one unpaired electron and 43% of the atoms' spin on one C, it has 3 C at 1.73 to 1.83 Å, where N had 3 C at 1.35 to 1.45 Å, and lies 0.9 Å off the site, and 4 H atoms have moved 0.6 to 0.8 Å off their sites. At a charge of −1, it has 2 C at 1.72 Å, where N had 3 C at 1.35 to 1.45 Å (of which 1 C is now 3.11 Å away), and lies 1.1 Å off the site, and 2 H atoms have moved 2.2 to 2.7 Å off their sites. At a charge of −3, it has 2 C at 1.72 Å, where N had 3 C at 1.35 to 1.45 Å (of which 1 C is now 3.22 Å away), and lies 1.6 Å off the site, and one C atom has moved 1.8 Å away from the defect's site.", "Formation energy, not settled: 3.07 eV with the Fermi level in mid-gap (2.49 eV at the valence-band top and 0.31 eV at the conduction-band bottom), with chemical potentials, counted from the elements at 0 K, of −0.58 eV for S and −0.49 eV for N, in equilibrium with elemental C, solid NH₃ from the Materials Project, solid CH₄ from the Materials Project and solid (NH₄)₂S from OQMD. By these energies the crystal can't form from H₂, I₂ and N₂ at 1000 K and 1 bar (−0.71 eV for H, −1.06 eV for I and −1.03 eV for N), so, of the growths that its competing phases allow, the one that needs the least of those gases is taken, whether or not it is the best. These energies put the crystal 210 meV per atom above its competing phases of other formulas, so it is taken as level with them, which narrows the chemical potentials' range or fixes them.", "At a charge of 0 the defect can capture an electron from the conduction-band bottom, which frees 1.93 eV. Its luminescence isn't settled, since its levels aren't, so these numbers are only for information. The atoms then rearrange, by 18.4 amu^½ Å in mass-weighted distance, and give 0.97 eV to phonons, so the emission peaks at 0.96 eV. Of that relaxation, 0.19 eV is the correction for the cell's size, mostly for the ions' polarisation beyond it. The motion and its forces are only those within the cell. An atom moves by 1.5 Å or more, so that distance is too long if a like site lies nearer. By the forces that set off that motion, the phonons' mean energy is 48 meV, and so the Huang–Rhys factor is 20. That makes the band 0.51 eV wide at half its height in the cold, and 0.59 eV at 300 K. The two states' parabolas cross 0.24 eV up, which is the classical barrier to capture without light. Any error in HSE06's gap passes into these energies.", "At a charge of +1, 0, −1, −2 and −3 at least one starting structure didn't settle, or rearranged the whole cell, and is left out. It didn't settle on every site, so a lower one may have been missed."], "on_the_method": {"known_error": "Twenty donors' levels were 0.15 eV from measured ones on average, but the seven deeper than 0.1 eV were 0.4 off and the worst 1.4; formation energies were 0.5 eV off for Schottky and Frenkel pairs, nearly all in halides, and a like calculation of neutral oxygen vacancies was 0.8 eV off."}}, "run_times": {"this_property": ["Our DFT code, r²SCAN single point, 2 runs (68 atoms): 11 s (12 k-points) and 23 s (48 k-points) on 16 vCPUs (AMD EPYC).", "Our DFT code, r²SCAN single point with band energies, 4 runs (68 atoms): from 15 s (12 k-points, bands at 17 k-points) to 41 s (12 k-points, bands at 63 k-points) on 16 vCPUs (AMD EPYC), summing to 98 s.", "Our DFT code, HSE06 single point with band energies (68 atoms, 12 k-points, bands at 2 k-points): 5.5 min on 32 vCPUs (AMD EPYC).", "Our DFT code, r²SCAN DFPT Γ-point phonons, permittivity and Born charges with their ground state (68 atoms, 24 k-points, further k-points of its own for the field's response): 7.0 min on 16 vCPUs (AMD EPYC).", "pydefect, finite-size charge corrections, 29 runs: 2 to 3 s each on 4 vCPUs, summing to 77 s.", "Its runs, timed or not, include those on the perfect crystal, and any on an element, but not those behind its hull of competing phases."]}}